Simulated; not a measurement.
{"formula": "Hf4In2BN", "space_group": "P-3m1", "property": "electric field gradients and quadrupole couplings", "method": {"name": "r²SCAN", "program": "dft", "known_error": "In our tests on 74 crystals, 83 quadrupole couplings of various elements lay typically 10% from the measured ones, and within 25% four times in five, though small ones can be far off."}, "notes": ["The gradients are for atoms at rest. Vzz is the tensor's principal value of largest size. A coupling is the size of eQVzz/h, for the isotope's tabulated quadrupole moment Q (Stone, IAEA, INDC(NDS)-0833, 2021). A site's number counts its element's sites in the structure's order.", "Spin–orbit coupling is left out, which can move the gradients at and beside Hf and In. In our tests it moved some heavy elements' by next to nothing, and Bi's in Bi₂Se₃ by over half."], "caution": "Some of these results are doubtful; see the notes after them.", "values": {"sites": {"Hf1": {"Vzz_1e21_V_per_m2": 16.4, "asymmetry": 0.0, "isotope": "177Hf", "quadrupole_coupling_size_MHz": 1339, "highest_NQR_line_MHz": 287}, "Hf2": {"Vzz_1e21_V_per_m2": 7.1, "asymmetry": 0.0, "isotope": "177Hf", "quadrupole_coupling_size_MHz": 579, "highest_NQR_line_MHz": 124}, "In": {"Vzz_1e21_V_per_m2": -25.0, "asymmetry": 0.0, "Vzz_axis": "along c", "isotope": "115In", "quadrupole_coupling_size_MHz": 467, "highest_NQR_line_MHz": 77.8}, "B": {"Vzz_1e21_V_per_m2": 0.29, "asymmetry": 0.0, "isotope": "11B", "quadrupole_coupling_size_MHz": 0.288, "highest_NQR_line_MHz": 0.144}, "N": {"Vzz_1e21_V_per_m2": -0.82, "asymmetry": 0.0, "isotope": "14N", "quadrupole_coupling_size_MHz": 0.407, "highest_NQR_line_MHz": 0.305}}}, "structure": {"cell": {"a": 3.345, "c": 14.732}, "sites": [["Hf", "2d", "1/3", "2/3", 0.0861], ["Hf", "2d", "1/3", "2/3", 0.4198], ["In", "2d", "1/3", "2/3", 0.7448], ["B", "1a", 0, 0, 0], ["N", "1b", 0, 0, 0.5]], "relaxed_in": "r²SCAN", "starting_structure": "a calculated one from the Open Quantum Materials Database"}, "ground_state": {"method": "r²SCAN", "program": "dft", "energy_above_hull_meV_per_atom": 35, "magnetic_order": "none"}, "notes_on_the_results": {"notes": ["By Löwdin's projections, In's p orbital along the axis of Vzz holds 1.04 electrons, and the two across it 0.63 each on average. These counts move charge from anions to cations, so they compare only between sites with like neighbours, and to about 0.03 electron. In our tests such counts followed large changes of a gradient, but not always those of about 10%.", "At Hf1, Hf2, B and N, a coarser mesh of k-points may change the gradient by up to a quarter, or by 0.04 × 10²¹ V/m² where it is small."]}, "run_times": {"this_property": ["r²SCAN single point with electric field gradients, 2 runs (8 atoms): 13 s (1,805 k-points) and 24 s (3,042 k-points) on 16 vCPUs (AMD EPYC).", "r²SCAN single point (8 atoms, 900 k-points): 36 s on 4 vCPUs (AMD EPYC).", "Together these used 12 vCPU-minutes."]}}